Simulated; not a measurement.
{"formula": "Ca2AuBi", "space_group": "P4/mmm", "property": "plasma frequency and Fermi velocity", "method": {"name": "r²SCAN+rVV10", "program": "The DFT code and BoltzTraP2 26.3.1", "known_error": "In our tests on 28 metals, its plasma frequencies missed the measured ones by 13% in the median and were mostly too high, most of all in the magnets Fe and FeSn, at 1.7 and 2.6 times the measured."}, "notes": ["BoltzTraP2 interpolated the bands from 195 irreducible k-points. The sums over the Fermi surface are at 300 K, without spin–orbit coupling. The plasma frequency is Drude's, unscreened. All electrons are taken to have one mean free path λ, which isn't calculated. Correlations that make electrons heavier are left out."], "structure": {"cell": {"a": 5.3, "c": 3.791}, "sites": [["Ca", "2e", 0, 0.5, 0.5], ["Au", "1a", 0, 0, 0], ["Bi", "1c", 0.5, 0.5, 0]], "relaxed_in": "r²SCAN+rVV10", "starting_structure": "a calculated one from the Open Quantum Materials Database"}, "values": {"plasma_frequency_eV": 4.19, "rms_fermi_velocity_1e5_m_per_s": 8.12, "resistivity_times_mean_free_path_1e-16_ohm_m2": 24.0, "lowest_plasma_frequency_eV": 2.3, "highest_plasma_frequency_eV": 6.49, "resistivity_times_mean_free_path_along_best_axis_1e-16_ohm_m2": 10.5, "resistivity_times_mean_free_path_along_worst_axis_1e-16_ohm_m2": 67.4}, "ground_state": {"method": "r²SCAN+rVV10", "program": "dft", "energy_above_hull_meV_per_atom": 113, "magnetic_order": "none"}, "notes_on_the_results": {"notes": ["The plasma frequency is 2.30 eV in the ab plane and 6.49 along c, with a root mean square of 4.19. On their own k-mesh, these sums have 0.27 states per eV and atom at the Fermi level.", "The resistivity times λ is 67.4 × 10⁻¹⁶ Ω m² in the ab plane and 10.5 along c, with a harmonic mean of 24.0.", "The remaining notes are on the crystal's structure and ground state.", "Another structure of this formula, one from our own calculations in space group P2_1/m, lies 102 meV per atom below the crystal."]}, "run_times": {"this_property": ["r²SCAN+rVV10 single point with band energies, 3 runs (4 atoms, 432 k-points): from 17 s (bands at 80 k-points) to 32 s (bands at 320 k-points) on 4 vCPUs (Intel Xeon), summing to 66 s.", "BoltzTraP2, band interpolation and Boltzmann transport, 2 runs (4 atoms, 2 bands): 12 s (195 irreducible k-points) and 13 s (80 irreducible k-points) on 4 vCPUs (Intel Xeon).", "Together these used 6.1 vCPU-minutes."]}}